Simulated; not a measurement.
{"formula": "CoTeSe2", "space_group": "P2_1/m", "property": "relaxed structure and formation energy", "method": {"name": "r²SCAN+rVV10", "program": "dft", "known_error": "On layered crystals in our tests, it missed measured formation enthalpies by 0.08 eV per atom and volumes by 1.9% on average. Its competing phases and elements may have used any of our builds. Put on one zero, their energies agreed within 0.13 meV per atom in nine of ten, but about one magnetic run in fifty ended in another state."}, "notes": ["The values with spin–orbit coupling rest on a further run, with no atom moved. All the others leave it out.", "The hull is built from a list of measured and predicted phases of these elements, in the same method. Most of those were relaxed by a learned potential and then loosely by DFT, which in a few left the potential's cell as it was.", "In our tests the cohesive energies of 22 transition metals missed by 0.4 eV per atom on average, and a compound carries its elements' errors in proportion.", "The states at the Fermi level are averaged over about 0.1 eV.", "A label such as Se1 counts that element's sites, in the structure's order.", "Our list of phases has no other structure of this formula, so none was compared."], "values": {"formation_energy_eV_per_atom": -0.148, "energy_above_hull_meV_per_atom": 125, "cohesive_energy_eV_per_atom": 3.37, "band_gap_eV": 0.0, "states_at_fermi_level_per_eV_per_atom": 0.48, "unenhanced_sommerfeld_coefficient_mJ_per_K2_per_mol_of_atoms": 1.14, "density_g_per_cm3": 6.29, "volume_Å3_per_atom": 22.72, "magnetic_order": "none", "formation_energy_with_spin_orbit_eV_per_atom": -0.15, "band_gap_with_spin_orbit_eV": 0.0, "states_at_fermi_level_with_spin_orbit_per_eV_per_atom": 0.49, "dimensions_of_bonding": 2, "is_polar": false, "nearest_neighbours_Å": {"Co–Se": 2.35, "Te–Te": 2.77}, "neighbours": {"Co": "6 Se (2 at 2.35, 2 at 2.37 and 2 at 2.39 Å) [CoSe₆ octahedron, angles 81 to 100°]", "Te": "2 Te at 2.77 Å (82° apart) and 2 Se at 3.19 Å", "Se1": "3 Co (1 at 2.35 and 2 at 2.39 Å) and 2 Te at 3.19 Å", "Se2": "3 Co (1 at 2.35 and 2 at 2.37 Å)"}, "shortest_distances_of_other_pairs_Å": {"Co–Co": 3.3}, "lowest_mixture_of_other_formulas": [{"formula": "CoSe2", "space_group": "Pnnm", "share_of_atoms": 0.75, "formation_energy_eV_per_atom": -0.363, "structure_is_from": "the Materials Project"}, {"formula": "Te", "share_of_atoms": 0.25}], "energy_above_that_mixture_meV_per_atom": 125}, "structure": {"cell": {"a": 5.817, "b": 3.625, "c": 8.685, "beta": 97.08}, "sites": [["Co", "2e", 0.238, 0.25, 0.0088], ["Te", "2e", 0.3583, 0.25, 0.564], ["Se", "2e", 0.6217, 0.25, 0.1324], ["Se", "2e", 0.8854, 0.25, 0.8454]], "relaxed_in": "r²SCAN+rVV10", "before_relaxation": {"source": "a calculated one from the Alexandria database", "space_group": "P-1", "cell": {"a": 3.678, "b": 5.895, "c": 9.275, "alpha": 90.45, "beta": 90.92, "gamma": 92.86}, "sites": [["Co", "2i", 0.2357, 0.2326, 0.0059], ["Te", "2i", 0.2478, 0.399, 0.5938], ["Se", "2i", 0.2569, 0.5948, 0.1248], ["Se", "2i", 0.27, 0.9081, 0.8583]]}}, "notes_on_the_results": {"notes": ["DFT reaches this structure both by itself and after a learned potential has taken the relaxation's first steps. No distortion of lower symmetry was looked for, except any that an order of spins or orbitals brings, so the crystal may be unstable against one.", "The crystal's relaxation began in space group P-1 with 8 atoms in the primitive cell, and ended within 0.03 Å of the higher symmetry of space group P2_1/m.", "Through its 6 Se, Co shares edges with 6 Co. That count leaves out Te.", "The strongest bonds, judged by their lengths, form layers and chains, and the shortest contact between those is Te–Se at 3.19 Å.", "The formation energy is relative to ferromagnetic fcc Co (lower in r²SCAN+rVV10 than its usual form), trigonal Te and trigonal Se.", "No lower state came from starting with parallel or opposed spins."]}, "run_times": {"relaxation_and_ground_state": ["The learned potential PET-OMat, first guess at the structure, which DFT may not use (8 atoms): 9 s on 4 vCPUs (Intel Xeon).", "r²SCAN+rVV10 single point, 2 runs (8 atoms, 48 k-points, spin-polarised): 22 to 28 s each on 4 vCPUs (Intel Xeon).", "r²SCAN+rVV10 single point, 18 runs (light settings): from 9 s (8 atoms, 288 k-points) to 36 s (16 atoms, 128 k-points, spin-polarised) on 16 vCPUs (AMD EPYC), summing to 6.3 min.", "r²SCAN+rVV10 relaxation, 6 runs (8 atoms): from 17 s (96 k-points, 8 steps) to 49 s (490 k-points, 8 steps) on 16 vCPUs (AMD EPYC), summing to 3.0 min.", "r²SCAN+rVV10 single point with band energies (8 atoms, 252 k-points, bands at 643 k-points): 24 s on 16 vCPUs (AMD EPYC).", "r²SCAN+rVV10 single point with density of states (8 atoms, 120 k-points, 960-point k-mesh for the density of states): 15 s on 16 vCPUs (AMD EPYC).", "r²SCAN+rVV10+SOC single point with density of states (8 atoms, 120 k-points, 960-point k-mesh for the density of states): 65 s on 16 vCPUs (AMD EPYC).", "Together these used 3.0 vCPU-hours."]}}